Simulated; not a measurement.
{"step": "CHCHCCCHO* → CCCHO* + C2H2*", "face": "Mo(321)", "about": "Part of a network of reactions for the thermal atomic layer deposition of Mo on itself. The slab was cut from the crystal at rev-vdW-DF2's lattice (a = 3.149 Å), and is 8.2 Å thick, with its lowest 45% of atoms held. It has narrow (110) terraces, between close-packed steps. In rev-vdW-DF2's tests of this slab with Cl, CO and an adatom, a finer k-mesh than the energies' moved an energy of adsorption by up to 0.02 eV (0.9%), a wider cell (where the site was the same) by 0.010 eV (0.5%), and more held layers by 0.007 eV (0.4%), where the percentages are of those energies' mean size.", "method": "Plane-wave PAW DFT in our DFT code. rev-vdW-DF2 made the structures and vibrations, from starts that learned potentials proposed, and r²SCAN+rVV10, optB88-vdW and RPBE are single points on those structures. optB88-vdW is close kin to rev-vdW-DF2, so their agreement shows little, and RPBE has no dispersion, so it binds large fragments too weakly. A star marks what is adsorbed. Each fragment is alone in its cell on a clean face, where a film that grows is crowded and rough. Energies are electronic, with no zero-point energy unless they say so. The slab is Mo66, with its lowest 30 atoms held, in a cell of 1.11 nm² by 25 Å, with a dipole correction. Its k-mesh is 2×2 shifted for structures and 3×3 for energies, which are extrapolated from a Gaussian smearing of 0.2 eV. Each energy had a search for lower electronic states. rev-vdW-DF2's also tested for a magnet, and the other methods have spin only where it found one. Wavenumbers are with the slab held still, so by the reduced mass the stretch of a bond to one of its atoms is too low, by up to about half where that atom is much the lighter. Reactants and products are each at their lowest found, and apart, from runs that aren't among those timed here. Atoms count as bonded within 1.22 times the sum of their covalent radii plus 0.1 Å, and hollows of different stacking aren't told apart.", "search": "The learned potential PET-MAD began 18 scans and 40 guesses with the bonds half made, and refined the lowest, which it also tried at 24 other places. Another learned potential climbed from 32 copies of the lowest tops. DFT tried 2 of the lowest paths, and a lower one may exist. Moves between sites and conformers are taken to be faster than the step. One calculator jumped between all these structures, which is the likely cause of any warning on its trajectory's energy.", "known_errors": ["Against 15 barriers of small molecules on Ru, Rh, Ir and NiAl, derived from measurements (three are those of functionals that match molecular beams, one of them RPBE), the mean absolute error was 0.41 eV (46% of the mean size) in rev-vdW-DF2, 0.50 (55%) in r²SCAN+rVV10, 0.35 (39%) in optB88-vdW and 0.16 (18%) in RPBE. On average rev-vdW-DF2 put the 7 from the gas 0.56 eV (77%) too low, the 5 splittings on the surface 0.29 eV (31%) too low and the 3 recombinations 0.28 eV (22%) too high. In rev-vdW-DF2, 29 differences between them of over 0.2 eV (0.87 on average) were 58% off, and 86% had the right sign. So rev-vdW-DF2 missed our pass mark (0.2 eV and 25%, with differences under 50% off and 85% right in sign). RPBE met it. Trends between faces are barely tested. No measured case had a halogen, a precursor or a large ligand, or was on Mo or a silicide.", "A random 162 steps were searched again on PET-MAD alone, about three times as hard and from another seed. In rev-vdW-DF2 its top was over 0.1 eV lower (about 14% of a typical barrier) in 24, and that much higher in 11. Only 10 of the lower ones were converged saddles that lead to the products, and those were at most 0.5 eV lower.", "As a test of the program alone, VASP made r²SCAN+rVV10 single points on the same structures for 1099 steps of smaller fragments without spin. Its barriers differed from our DFT code's by a mean 0.004 eV (0.6% of their mean size), and by at most 0.03."], "outcome": "The top is a saddle that was converged on DFT's forces, with a negative curvature along its mode. DFT relaxations from its two sides gave the structures before and after it. Those could stop at 0.05 eV/Å, so either may be a shelf and no true minimum.", "top_above_the_reactants_eV": {"rev-vdW-DF2": 0.59, "r²SCAN+rVV10": 0.53, "optB88-vdW": 0.62, "RPBE": 0.5, "range": "0.12 eV, 21% of their mean size (0.09 eV without RPBE)"}, "reaction_energy_eV": {"rev-vdW-DF2": -0.75, "r²SCAN+rVV10": -0.86, "optB88-vdW": -0.73, "RPBE": -0.85, "range": "0.13 eV, 16% of their mean size (0.13 eV without RPBE)", "signs": "agree"}, "rates": {"about": "By transition-state theory, at kT/h over the highest in free energy of the top and the two sides, with no tunnelling, diffusion or count of equivalent paths. Where two fragments meet, a constant is per site, and is to be multiplied by both coverages. The adsorbate's atoms vibrate harmonically on a rigid slab, with imaginary modes and those under 50 cm⁻¹ raised to that, which understates the entropy of what is loosely bound.", "°C": [200, 300, 400], "forward": {"rev-vdW-DF2_zero_point_change_to_the_top_eV": -0.06, "rev-vdW-DF2_prefactor_over_the_top_at_300_°C_per_s": "7.3e+12", "log10_rate_constant_per_s": {"rev-vdW-DF2": [7.2, 8.2, 8.9], "r²SCAN+rVV10": [7.8, 8.7, 9.4], "optB88-vdW": [6.8, 7.9, 8.7], "RPBE": [8.0, 8.9, 9.5], "range": [1.2, 1.0, 0.8], "range_without_RPBE": [1.0, 0.8, 0.7]}}, "backward": {"rev-vdW-DF2_zero_point_change_to_the_top_eV": -0.02, "rev-vdW-DF2_prefactor_over_the_top_at_300_°C_per_s": "1.0e+13", "log10_rate_constant_per_s": {"rev-vdW-DF2": [-1.1, 1.4, 3.1], "r²SCAN+rVV10": [-1.6, 1.0, 2.8], "optB88-vdW": [-1.3, 1.3, 3.0], "RPBE": [-1.2, 1.3, 3.1], "range": [0.5, 0.4, 0.3], "range_without_RPBE": [0.5, 0.4, 0.3]}}}, "in_rev-vdW-DF2": {"apart": {"CHCHCCCHO*": "C to 3 Mo (×2); C to 1 Mo (×2); C to 4 Mo; O to 2 Mo", "C2H2*": "C to 3 Mo (×2)", "CCCHO*": "C to 4 Mo; C to 3 Mo; C to 1 Mo; O to 2 Mo"}, "along_the_path": {"before": {"eV_against_the_top_on_the_structures_mesh": -0.48, "parting_C3–C5_Å": 1.46, "bonded": "C to 3 Mo (×3); C to 4 Mo; C to 1 Mo; O to 2 Mo"}, "top": {"eV_against_the_top_on_the_structures_mesh": 0.0, "parting_C3–C5_Å": 1.97, "bonded": "C to 3 Mo (×3); C to 4 Mo; C to 1 Mo; O to 2 Mo"}, "after": {"eV_against_the_top_on_the_structures_mesh": -0.19, "parting_C3–C5_Å": 2.44, "bonded": "C to 3 Mo (×3); C to 4 Mo; C to 1 Mo; O to 2 Mo"}}, "at_the_top": {"bonds_to_the_slab_Å": {"C1–Mo(s)": [2.2, 2.22, 2.31], "C3–Mo(s)": [2.27, 2.31, 2.4], "C5–Mo(s)": [2.14, 2.14, 2.18], "C6–Mo(s)": [2.31, 2.35, 2.37, 2.59], "C7–Mo(s)": [2.24], "O9–Mo(s)": [2.1, 2.23]}, "own_bonds_Å": {"C1–H2": 1.1, "C1–C3": 1.44, "C3–H4": 1.1, "C5–C6": 1.44, "C6–C7": 1.43, "C7–H8": 1.1, "C7–O9": 1.37}, "bader_charge_e": -2.81, "bader_charges_e": {"C1": -0.67, "H2": 0.04, "C3": -0.41, "H4": 0.06, "C5": -0.72, "C6": -0.45, "C7": 0.39, "H8": 0.06, "O9": -1.11}, "work_function_eV": {"clean": 4.45, "with_it": 4.21}, "d_band_centre_of_the_bonded_atoms_when_clean_eV": -0.18, "largest_move_of_a_slab_atom_Å": 0.25, "wavenumbers_cm-1": "252i 189 233 285 310 321 356 371 392 420 439 483 500 632 716 723 845 971 997 1074 1078 1152 1214 1296 2915 2995 3029", "structure_Å": "C1 0.00 0.00 1.30; H2 -0.32 0.35 2.30; C3 0.21 -1.42 1.19; H4 0.20 -2.01 2.12; C5 -1.13 -2.58 0.34; C6 -0.72 -3.96 0.49; C7 -0.96 -4.79 1.62; H8 -1.31 -4.42 2.59; O9 -0.71 -6.14 1.58; Mo(s) -1.28 -0.63 -0.51; Mo(s) -0.22 1.79 0.05; Mo(s) 1.81 -0.23 0.03; Mo(s) 0.81 -2.60 -0.66; Mo(s) -2.17 -3.08 -1.47; Mo(s) -0.14 -4.98 -1.50; Mo(s) -2.28 -5.69 0.06; Mo(s) -0.14 -7.51 0.09"}}, "run_times": ["a search for a fragment's poses with the learned potential PET-MAD (75 atoms): 604 s on 16 vCPUs (AMD EPYC).", "a search for a step's saddles with the learned potential PET-MAD (75 atoms): 302 s on 16 vCPUs (AMD EPYC).", "rev-vdW-DF2 search for a saddle and its ends in our DFT code, with the learned potential PET-MAD choosing the steps (75 atoms): 605 s on 16 vCPUs (AMD EPYC).", "rev-vdW-DF2 relaxation of a slab in our DFT code (66 atoms): 29 s on 16 vCPUs (AMD EPYC).", "rev-vdW-DF2 single point on a slab in our DFT code, with a search for lower electronic states, 3 runs (66 to 75 atoms): 16 to 718 s each on 16 vCPUs (AMD EPYC, Intel Xeon).", "r²SCAN+rVV10 single point on a slab in our DFT code, with a search for lower electronic states, 2 runs (66 to 75 atoms): 117 to 374 s each on 16 vCPUs (AMD EPYC, Intel Xeon).", "optB88-vdW single point on a slab in our DFT code, with a search for lower electronic states, 2 runs (66 to 75 atoms): 36 to 58 s each on 16 vCPUs (AMD EPYC, Intel Xeon).", "RPBE single point on a slab in our DFT code, with a search for lower electronic states, 2 runs (66 to 75 atoms): 34 to 51 s each on 16 vCPUs (AMD EPYC).", "searches for saddles and their ends with a learned potential, and not DFT (75 atoms): 19 s on one shared H100.", "rev-vdW-DF2 force constants of an adsorbate by finite differences in our DFT code, 2 runs (75 atoms): 362 to 1,458 s each on 16 vCPUs (AMD EPYC, Intel Xeon)."]}